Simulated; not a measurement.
{"formula": "BaSrNiO4", "space_group": "I4mm", "property": "plasma frequency and Fermi velocity", "method": {"name": "r²SCAN+U (U = 2.4 eV on Ni)", "program": "The DFT code and BoltzTraP2 26.3.1", "known_error": "In our tests on 28 metals, its plasma frequencies missed the measured ones by 13% in the median and were mostly too high, most of all in the magnets Fe and FeSn, at 1.7 and 2.6 times the measured."}, "notes": ["BoltzTraP2 interpolated the bands from 525 irreducible k-points. The sums over the Fermi surface are at 300 K, without spin–orbit coupling. The plasma frequency is Drude's, unscreened. All electrons are taken to have one mean free path λ, which isn't calculated. Correlations that make electrons heavier are left out.", "These figures depend on the U, and this method can leave a real Mott insulator metallic.", "These are the figures of the magnetic order that is given, and can change much with that order.", "The remaining notes are on the crystal's structure and ground state.", "r²SCAN+U can choose the wrong magnetic order, or give one to a crystal that really has none."], "caution": "The crystal's structure or ground state is in some doubt; see the notes after the results.", "structure": {"cell": {"a": 3.913, "c": 12.684}, "sites": [["Ba", "2a", 0, 0, 0], ["Sr", "2a", 0, 0, 0.2814], ["Ni", "2a", 0, 0, 0.6445], ["O", "2a", 0, 0, 0.4912], ["O", "2a", 0, 0, 0.7951], ["O", "4b", 0, 0.5, 0.1503]], "relaxed_in": "r²SCAN+U (U = 2.4 eV on Ni)", "starting_structure": "a calculated one from the Alexandria database"}, "values": {"plasma_frequency_eV": 1.93, "rms_fermi_velocity_1e5_m_per_s": 1.77, "resistivity_times_mean_free_path_1e-16_ohm_m2": 28.7, "lowest_plasma_frequency_eV": 1.21, "highest_plasma_frequency_eV": 2.21, "resistivity_times_mean_free_path_along_best_axis_1e-16_ohm_m2": 24.9, "resistivity_times_mean_free_path_along_worst_axis_1e-16_ohm_m2": 41.1, "spin_polarisation_of_current_percent": 100}, "ground_state": {"method": "r²SCAN+U", "program": "dft", "energy_above_hull_meV_per_atom": 96, "magnetic_order": "ferrimagnetic"}, "notes_on_the_results": {"notes": ["The plasma frequency is 2.21 eV in the ab plane and 1.21 along c, with a root mean square of 1.93.", "The resistivity times λ is 24.9 × 10⁻¹⁶ Ω m² in the ab plane and 41.1 along c, with a harmonic mean of 28.7.", "The mean plasma frequency is 1.93 eV for the spin of the positive moments and 0.00 eV for the spin of the negative moments, which add in squares. In these sums the two spins have 0.63 and 0.00 states per eV and atom. With one relaxation time, the current's spin polarisation is 100%, in favour of the spin of the positive moments.", "The remaining notes are on the crystal's structure and ground state.", "The crystal comes out as a metal with its U, which suits insulators: a U favours moments, and an order of charges or orbitals that would open a gap can be missed."]}, "run_times": {"this_property": ["r²SCAN+U single point with band energies, 5 runs (7 atoms, 972 k-points, spin-polarised): from 17 s (bands at 87 k-points) to 25 s (bands at 525 k-points) on 16 vCPUs, summing to 1.8 min.", "BoltzTraP2, band interpolation and Boltzmann transport, 3 runs (7 atoms, 10 bands): from 7 s (87 irreducible k-points) to 12 s (210 irreducible k-points) on 4 vCPUs (AMD EPYC), summing to 28 s.", "Together these used 31 vCPU-minutes."]}}